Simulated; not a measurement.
{"formula": "CaZn2Ga2", "space_group": "I4/mmm", "property": "Bader charges", "method": {"name": "r²SCAN, with Bader's analysis of the density", "program": "our DFT code", "known_error": "In our tests on over 100 crystals, our DFT code's and VASP's mean charges of an element differed by 0.01 e in the median, and by about 0.3 e at most, in perchlorates, where our DFT code's match a calculation with all the electrons."}, "notes": ["A Bader charge is not an oxidation state: in a salt it's usually smaller, and in an alloy it also counts how the atoms share the space.", "Our own script averages the atoms' charges, and gives any maximum of the density on a bond between two like atoms of a non-metal or metalloid to those atoms.", "Electrons between the atoms, as in an electride, count as an atom's unless the density has a maximum there."], "structure": {"cell": {"a": 4.188, "c": 10.725}, "sites": [["Ca", "2a", 0, 0, 0], ["Zn", "4d", 0, 0.5, 0.25], ["Ga", "4e", 0, 0, 0.3845]], "relaxed_in": "r²SCAN", "starting_structure": "a calculated one from the Alexandria database"}, "values": {"mean_charges_e": {"Ca": 1.39, "Zn": -0.14, "Ga": -0.56}, "mean_basin_volumes_Å3": {"Ca": 14.4, "Zn": 17.9, "Ga": 22.0}}, "ground_state": {"method": "r²SCAN", "program": "our DFT code", "energy_above_hull_meV_per_atom": 0, "magnetic_order": "none"}, "run_times": {"this_property": ["Our DFT code, r²SCAN single point with Bader charges (5 atoms, 972 k-points): 13 s on 4 vCPUs (AMD EPYC)."]}}